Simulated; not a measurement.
{"formula": "C5H15Cl2NPW", "space_group": "P-1", "property": "band gap under pressure", "method": {"name": "r²SCAN+rVV10, from cells of slightly less and more volume with the shape and atoms relaxed, at 0 K", "program": "dft", "known_error": "In our tests of r²SCAN on nine mostly stiff crystals without moments, the gap's dE/d ln V was on average 1.0 eV from the measured one and its dE/dP 7 meV per GPa, though a soft crystal's error per GPa can be many times that."}, "notes": ["Its molecules, chains or layers are only weakly bound to one another, so the modulus, and any slope per GPa, is rough.", "The slopes leave out spin–orbit coupling, which can change them.", "The remaining notes are on the crystal's structure and ground state.", "In a crystal of molecules, the gap in r²SCAN+rVV10 was typically 35 to 45% narrower than by G₀W₀ in our tests."], "caution": "Some of these results are doubtful; see the notes after them.", "structure": {"cell": {"a": 7.284, "b": 8.831, "c": 9.176, "alpha": 105.78, "beta": 108.31, "gamma": 94.75}, "sites": [["N", "2i", 0.2021, 0.2995, 0.4907], ["H", "2i", 0.0634, 0.2843, -0.0104], ["H", "2i", 0.0804, 0.0597, 0.4373], ["H", "2i", 0.1022, 0.985, 0.8661], ["H", "2i", 0.1804, 0.4444, 0.174], ["H", "2i", 0.2038, 0.2462, 0.1701], ["H", "2i", 0.2444, 0.9512, 0.0478], ["H", "2i", 0.2523, 0.4856, 0.9], ["H", "2i", 0.2746, 0.089, 0.3663], ["H", "2i", 0.3312, 0.3719, 0.5136], ["H", "2i", 0.3016, 0.6586, 0.0717], ["H", "2i", 0.3223, 0.161, 0.7233], ["H", "2i", 0.343, 0.9453, 0.8916], ["H", "2i", 0.3809, -0.0105, 0.604], ["H", "2i", 0.4359, 0.6509, 0.9376], ["H", "2i", 0.5156, 0.1827, 0.6466], ["W", "2i", 0.0463, 0.6355, 0.5289], ["C", "2i", 0.1046, 0.3202, 0.1209], ["C", "2i", 0.2099, 0.9171, 0.9169], ["C", "2i", 0.2243, 0.1331, 0.4685], ["C", "2i", 0.2936, 0.6156, 0.9461], ["C", "2i", 0.37, 0.1153, 0.6206], ["P", "2i", 0.1121, 0.7028, 0.8249], ["Cl", "2i", 0.0823, 0.7186, 0.3093], ["Cl", "2i", 0.4043, 0.6751, 0.6309]], "relaxed_in": "r²SCAN+rVV10", "starting_structure": "a measured one from the Crystallography Open Database"}, "values": {"gap_slope_with_pressure_meV_per_GPa": -2.8, "gap_slope_with_log_volume_eV": 0.03, "least_direct_gap_slope_with_log_volume_eV": -0.11, "hydrostatic_bulk_modulus_GPa": 11.5}, "ground_state": {"method": "r²SCAN+rVV10", "program": "dft", "energy_above_hull_meV_per_atom": 82, "band_gap_eV": 2.33, "band_gap_with_spin_orbit_eV": 2.28, "magnetic_order": "none"}, "notes_on_the_results": {"notes": ["With 2% less and more volume (steps of 0.02 in ln V), and the shape and atoms relaxed, the pressure changes by +0.25 and −0.21 GPa, which is a bulk modulus of 11.5 GPa. Each 1% of volume changes a by 0.35%, b by 0.24% and c by 0.33%, and the angles too.", "The r²SCAN+rVV10 gap changes by −1 meV when squeezed and by +1 meV when stretched, so dE/d ln V is 0.03 eV and dE/dP is −2.8 meV per GPa.", "The least direct gap changes by +2 meV when squeezed and by −2 meV when stretched, so its dE/d ln V is −0.11 eV and its dE/dP is 9.8 meV per GPa.", "A slope of under 1 eV in the volume is within the method's error, so even its sign is unsure."]}, "run_times": {"this_property": ["r²SCAN+rVV10 relaxation in a fixed cell, 11 runs (50 atoms, 80 k-points): from 16 s (1 step) to 1.7 min (7 steps) on 16 vCPUs, summing to 8.2 min.", "r²SCAN+rVV10 single point with band energies, 3 runs (50 atoms): from 14 s (36 k-points, bands at 64 k-points) to 34 s (3×3×3 k-mesh, bands at 64 k-points) on 16 vCPUs, summing to 64 s.", "Together these used 2.5 vCPU-hours."]}}